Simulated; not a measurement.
{"formula": "KCoCl3", "space_group": "P6_3/mmc", "property": "electric field gradients and quadrupole couplings", "method": {"name": "r²SCAN+U (U = 2.3 eV on Co)", "program": "dft", "known_error": "In our tests on 74 crystals, none a known magnet or with a U, 83 quadrupole couplings lay typically 10% from the measured ones, but small ones can be far off, and in four salts with nearly degenerate d orbitals Fe's Mössbauer splittings were mostly 1.6 to 3 times too large."}, "notes": ["The gradients are for atoms at rest. Vzz is the tensor's principal value of largest size. A coupling is the size of eQVzz/h, for the isotope's tabulated quadrupole moment Q (Stone, IAEA, INDC(NDS)-0833, 2021).", "The gradients are those of the magnetic state, whose order, uneven filling of the orbitals or slight distortion can give a site a gradient or an asymmetry that the structure's symmetry forbids. Where it makes a site's atoms differ, the largest is given. An NQR line leaves out the hyperfine field of that order, which would split it.", "The remaining notes are on the crystal's structure and ground state.", "In our tests on five chlorides and bromides, the gap in r²SCAN with a U was up to 1.5 eV too narrow.", "r²SCAN+U can choose the wrong magnetic order, or give one to a crystal that really has none."], "caution": "The crystal's structure or ground state is in some doubt; see the notes after the results.", "structure": {"cell": {"a": 6.929, "c": 5.931}, "sites": [["K", "2c", "1/3", "2/3", 0.25], ["Co", "2a", 0, 0, 0], ["Cl", "6h", 0.8375, 0.675, 0.25]], "relaxed_in": "r²SCAN+U (U = 2.3 eV on Co)", "starting_structure": "a calculated one from the Open Quantum Materials Database"}, "values": {"sites": {"K": {"Vzz_1e21_V_per_m2": 0.68, "asymmetry": 0.0, "isotope": "39K", "quadrupole_coupling_size_MHz": 0.987, "highest_NQR_line_MHz": 0.494}, "Co": {"Vzz_1e21_V_per_m2": 8.65, "asymmetry": 0.0, "isotope": "59Co", "quadrupole_coupling_size_MHz": 87.8, "highest_NQR_line_MHz": 18.8}, "Cl": {"Vzz_1e21_V_per_m2": -7.49, "asymmetry": 0.35, "Vzz_axis": "at right angles to c", "isotope": "35Cl", "quadrupole_coupling_size_MHz": 14.8, "highest_NQR_line_MHz": 7.54}}}, "ground_state": {"method": "r²SCAN+U", "program": "dft", "energy_above_hull_meV_per_atom": 22, "magnetic_order": "antiferromagnetic"}, "notes_on_the_results": {"notes": ["By Löwdin's projections, Cl's p orbital along the axis of Vzz holds 1.96 electrons, and the two across it 1.85 each on average. These counts move charge from anions to cations, so they compare only between sites with like neighbours, and to about 0.03 electron. In our tests an imbalance of under 0.2 electron followed the gradient poorly.", "The remaining notes are on the crystal's structure and ground state.", "Another structure of this formula, one built by analogy with a form of KMnCl₃, in space group Pnma, lies 22 meV per atom below the crystal.", "The electrons with a U may settle in several states, and this is the lowest that a search found in this cell."]}, "run_times": {"this_property": ["r²SCAN+U single point with electric field gradients (20 atoms, 126 k-points, spin-polarised): 37 s on 16 vCPUs (Intel Xeon).", "r²SCAN+U single point (20 atoms, 126 k-points, spin-polarised): 45 s on 16 vCPUs (Intel Xeon).", "Together these used 22 vCPU-minutes."]}}